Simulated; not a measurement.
{"formula": "Tl2HgSiS4", "space_group": "I-42m", "property": "band gap", "method": {"name": "HSE06, without phonons or spin–orbit coupling, but for the values that name the coupling", "program": "dft", "known_error": "In our tests on 56 compounds of Tl, Pb or Bi, HSE06 without spin–orbit coupling missed the measured gap by 0.5 eV on average, and was usually too wide."}, "notes": ["HSE06's band edges were sought on its k-mesh, at points where the ground state's bands lie at or near their edges, and where its own levels pointed to a narrower gap. So a place that symmetry doesn't fix is usually taken from those bands, and is only rough.", "The change that spin–orbit coupling makes to the gap is from HSE06 made self-consistent with it.", "In our tests on 16 gaps under 4 eV, HSE06 with the coupling was 0.2 eV narrower than measured on average, and it can be 1 eV narrower in an ionic crystal.", "Coordinates of k are in the reciprocal axes of the conventional cell."], "values": {"band_gap_eV": 1.7, "gap_type": "indirect, but nearly direct", "valence_top_at": "near k = (0, 0, 0.8)", "conduction_bottom_at": "zone-boundary point k = (1, 0, 0)", "least_direct_gap_eV": 1.72, "least_direct_gap_at": "zone-boundary point k = (1, 0, 0)", "band_gap_with_spin_orbit_eV": 1.48, "least_direct_gap_with_spin_orbit_eV": 1.49}, "structure": {"cell": {"a": 7.706, "c": 6.526}, "sites": [["Tl", "4c", 0, 0.5, 0], ["Hg", "2a", 0, 0, 0], ["Si", "2b", 0, 0, 0.5], ["S", "8i", 0.1566, 0.1566, 0.2997]], "relaxed_in": "r²SCAN+rVV10", "starting_structure": "a calculated one, made by putting other elements into a structure from the Materials Project or the Crystallography Open Database and relaxing it with the learned potential PET-OMat"}, "ground_state": {"method": "r²SCAN+rVV10", "program": "dft", "energy_above_hull_meV_per_atom": 23, "band_gap_eV": 1.42, "band_gap_with_spin_orbit_eV": 1.18, "magnetic_order": "none"}, "notes_on_the_results": {"notes": ["At their nearest, the two edges' k-points lie 0.19 Å⁻¹ apart."]}, "run_times": {"this_property": ["HSE06 single point with band energies, 2 runs (8 atoms): 7 s (3×3×3 k-mesh, bands at 2 k-points) and 13 s (5×5×5 k-mesh, bands at 6 k-points) on 16 vCPUs (AMD EPYC).", "HSE06+SOC single point with band energies (8 atoms, 3×3×3 k-mesh, bands at 2 k-points): 58 s on 16 vCPUs (AMD EPYC).", "Together these used 21 vCPU-minutes."]}}